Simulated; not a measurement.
{"formula": "InPuVCl6", "space_group": "P-31c", "property": "orbital make-up of the electronic states", "method": {"name": "r²SCAN+U (U = 1 eV on Pu and 1 eV on V), with Löwdin's projections of the states", "program": "dft", "known_error": "We haven't tested it with a U on an f shell, and without a U another choice of orbitals often changes a share by 10 to 60% of itself, and typically moves a centre by 0.1 eV, or by 0.3 for an early metal's d and 0.7 for a metal's p."}, "notes": ["The DFT code projects the states on free atoms' orbitals, made orthogonal by Löwdin's method, and our own script averages over energy, so counts and shares are approximate.", "A shell's centre is the mean energy of the middle 80% of its filled states, over all its element's atoms, and its marks are the means around their 10% and 90% points. Its count includes its share of the bonds, so a formally empty shell has one too.", "Energies are from the valence-band top, and states are counted down to −12 eV, or −17 for In 5s, In 5p, Pu 6d, V 3d and Cl 3p. A shell may have gaps between its marks, so its centre is a mean and needn't be a level. Weight in a distant band can pull a mark far out, and the centre too.", "The U lowers the filled states of the shell that it acts on and raises the empty ones, so these figures depend on its size.", "In reality the 5f states of Pu are much changed by spin–orbit coupling and by correlation, which are left out, so their figures are only a rough guide.", "The shares of the highest filled and the lowest empty state are means over any states that are degenerate with them. Those within 0.3 eV can differ, since a flatter band nearby can outweigh that state.", "The rest of the states lies in shells that aren't named, such as most elements' outer s, or in no orbital, as between the atoms. Most metals' empty p shells aren't projected on, so their neighbours' counts and shares take in part of that weight.", "The d shell of Pu is wide enough to take in part of the neighbours' states, so its weight in the filled states can be too high.", "These states are calculated without spin–orbit coupling, which would split In 5p.", "The remaining notes are on the crystal's structure and ground state.", "In our tests on five chlorides and bromides, the gap in r²SCAN with a U was up to 1.5 eV too narrow.", "r²SCAN+U can choose the wrong magnetic order, or give one to a crystal that really has none."], "caution": "The crystal's structure or ground state is in some doubt; see the notes after the results.", "values": {"filled_shells": {"In 5s": {"electrons_per_atom": 1.9, "centre_eV": -2.54, "lower_mark_eV": -5.2, "upper_mark_eV": -1.0}, "In 5p": {"electrons_per_atom": 0.6, "centre_eV": null, "lower_mark_eV": null, "upper_mark_eV": -2.6}, "Pu 6d": {"electrons_per_atom": 1.7, "centre_eV": null, "lower_mark_eV": null, "upper_mark_eV": -2.9}, "Pu 5f": {"electrons_per_atom": 5.2, "centre_eV": -1.1, "lower_mark_eV": -2.7, "upper_mark_eV": -0.6}, "V 3d": {"electrons_per_atom": 3.6, "centre_eV": -0.84, "lower_mark_eV": -4.0, "upper_mark_eV": 0.0}, "Cl 3p": {"electrons_per_atom": 5.4, "centre_eV": -3.47, "lower_mark_eV": -4.6, "upper_mark_eV": -2.4}}, "shares_within_0.3_eV_of_the_valence_band_top_percent": {"V 3d": 84, "Cl 3p": 11, "Pu 5f": 1, "In 5s": 1, "In 5p": 1, "Pu 6d": 1, "the rest": 1}, "shares_within_0.3_eV_of_the_conduction_band_bottom_percent": {"Pu 5f": 92, "Cl 3p": 6, "V 3d": 1, "the rest": 1}, "shares_of_the_highest_filled_state_percent": {"V 3d": 78, "Cl 3p": 14, "In 5s": 5, "Pu 5f": 1, "Pu 6d": 1, "the rest": 1}, "shares_of_the_lowest_empty_state_percent": {"Pu 5f": 92, "Cl 3p": 5, "V 3d": 1, "In 5p": 1, "the rest": 1}}, "structure": {"cell": {"a": 6.815, "c": 13.831}, "sites": [["In", "2b", 0, 0, 0], ["Pu", "2c", "1/3", "2/3", 0.25], ["V", "2d", "2/3", "1/3", 0.25], ["Cl", "12i", 0.0254, 0.3767, 0.6438]], "relaxed_in": "r²SCAN+U (U = 1 eV on Pu and 1 eV on V)", "starting_structure": "a calculated one from the Alexandria database"}, "ground_state": {"method": "r²SCAN+U", "program": "dft", "energy_above_hull_meV_per_atom": 39, "magnetic_order": "antiferromagnetic"}, "notes_on_the_results": {"notes": ["Part of In 5p lies far down, among the s bands, which pull its lower mark down to −15.5 eV, and can pull its centre too, which comes out at −5.78 eV, so neither is given as a value.", "Part of Pu 6d lies far down, among the s bands, which pull its lower mark down to −15.7 eV, and can pull its centre too, which comes out at −6.57 eV, so neither is given as a value.", "The remaining notes are on the crystal's structure and ground state.", "The ground state's moments on plutonium are the spins alone, without the orbital moments that spin–orbit coupling brings. The real moments on plutonium, and their order, may be quite different, or they may vanish.", "An order of the f orbitals strains the crystal by up to 0.2% and shifts atoms by up to 0.02 Å, which is averaged out in the structure that is given.", "The electrons with a U may settle in several states, and this is the lowest that a search found in this cell.", "The ground state's band edges weren't searched for again with spin–orbit coupling, so its gap with that may be too wide."]}, "run_times": {"this_property": ["r²SCAN+U single point with density of states (36 atoms, 36 k-points, 160-point k-mesh for the density of states, spin-polarised): 5.7 min on 16 vCPUs (Intel Xeon)."]}}